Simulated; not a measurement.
{"formula": "TbB2", "space_group": "P6/mmm", "property": "relaxed structure and ground state", "method": {"name": "r²SCAN+rVV10", "program": "our DFT code", "in_general": "The crystal is relaxed with density functional theory in our DFT code, a plane-wave PAW code, using r²SCAN+rVV10, with spin. That is r²SCAN, a meta-GGA functional, with the nonlocal rVV10 term for dispersion forces. DFT starts from a learned potential's guess (PET-MAD or PET-OMat) where that lies near the starting structure, and from the starting structure too where the guess goes far. A few collinear magnetic orders are tried wherever a moment survives, and the relaxation keeps the starting symmetry unless such an order lowers it. All this is at 0 K, for perfectly ordered crystals, without zero-point energy, spin–orbit coupling or a Hubbard U.", "caveats": ["Holding 4f in the core leaves false steps in formation energy. Beyond La's own error against measurement, our sesquioxides in plain r²SCAN are bound too weakly by 0.4 eV for each Pr, 0.25 for Nd and 0.1 for Sm, and too strongly by up to 0.1 for Tb to Er and 0.2 for Tm.", "The steps are smaller in alloys. The energy above competing phases mostly cancels these steps. A frozen 4f shell overstates the lanthanides' contraction. In our r²SCAN tests against measured cells, insulators' volumes were typically 2% too large with Pr or Nd and 1 to 2% too small with Dy to Tm, against 0.5% too large with Y, La or Lu.", "Our PAW files hold the 4f electrons of Tb in the core, as those of a trivalent ion, so its 4f moments and levels are left out unless a method treats that shell by name."]}, "notes": ["Tb is calculated as trivalent, with its 4f electrons held in the core, so their moment and levels are left out. Its PAW file is pslibrary's, regenerated by Quantum ESPRESSO 7.5's atomic code with an added f projector that was set by agreement with VASP.", "Holding 4f in the core leaves false steps in formation energy. Beyond La's own error against measurement, our sesquioxides in plain r²SCAN are bound too weakly by 0.4 eV for each Pr, 0.25 for Nd and 0.1 for Sm, and too strongly by up to 0.1 for Tb to Er and 0.2 for Tm. Gd's and Lu's, with 4f in the valence, are 0.15 and 0.2 too weak on that scale. The steps are smaller in alloys. The energy above competing phases mostly cancels these steps. A frozen 4f shell overstates the lanthanides' contraction. In our r²SCAN tests against measured cells, insulators' volumes were typically 2% too large with Pr or Nd and 1 to 2% too small with Dy to Tm, against 0.5% too large with Y, La or Lu."], "values": {"volume_Å3_per_atom": 12.21, "density_g_per_cm3": 8.19, "band_gap_eV": 0.0, "magnetic_order_without_4f_moments": "none"}, "structure": {"cell": {"a": 3.295, "c": 3.895}, "sites": [["Tb", "1a", 0, 0, 0], ["B", "2d", "1/3", "2/3", 0.5]], "relaxed_in": "r²SCAN+rVV10", "starting_structure": "a measured one from the Crystallography Open Database", "before_relaxation": {"space_group": "P6/mmm", "cell": {"a": 3.296, "c": 3.889}, "sites": [["Tb", "1a", 0, 0, 0], ["B", "2d", "1/3", "2/3", 0.5]]}}, "measured": ["Measured at an unlisted temperature: a = 3.296 Å and c = 3.889 Å (High Temperatures-High Pressures 22, 453, 1990; COD 1510844). The relaxed volume is 0.1% larger."], "notes_on_the_results": {"notes": ["Relaxed TbB₂: space group P6/mmm, 3 atoms in the primitive cell, 12.21 Å³ per atom, 8.19 g/cm³", "Neighbours: Tb has 12 B at 2.72 Å and 6 Tb at 3.30 Å. B has 3 B at 1.90 Å and 6 Tb at 2.72 Å.", "Formation energy: −0.644 eV per atom, from hcp Tb (space group P6_3/mmc) and α-rhombohedral B (space group R-3m).", "Magnetism: no moments. No lower state came from starting with parallel spins. Tb's 4f moment is left out, since its 4f electrons are held in the core.", "Band gap (r²SCAN+rVV10): none, so it is a metal. The density of states at the Fermi level, averaged over about 0.1 eV, is 0.30 per eV per atom."]}, "run_times": {"this_calculation": ["Our DFT code, r²SCAN+rVV10 single point, 4 runs (3 atoms): from 3 s (1,089 k-points, light settings) to 4 s (1,089 k-points, spin-polarised, light settings) on 4 vCPUs (AMD EPYC), summing to 14 s.", "Our DFT code, r²SCAN+rVV10 relaxation (3 atoms, 1,210 k-points, 6 steps): 5 s on 4 vCPUs (AMD EPYC).", "Our DFT code, r²SCAN+rVV10 relaxation (3 atoms, 6,800 k-points, 6 steps): 8 s on 16 vCPUs (Intel Xeon).", "Our DFT code, r²SCAN+rVV10 single point with band energies (3 atoms, 1,440 k-points, bands at 414 k-points): 4 s on 4 vCPUs (AMD EPYC).", "Together these used 3.7 vCPU-minutes."]}}